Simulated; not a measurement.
{"material": "amorphous Si₇₄C₂₀N₆ at 2.515 g/cm³", "family": "covalent amorphous films", "design": {"base": "Si", "second": "N", "second_percent": 6, "third": "C", "third_percent": 20, "fourth": null, "fourth_percent": 0, "packing": 102}, "nominal_atomic_percent": {"C": 20.0, "N": 6.0, "Si": 74.0}, "method": "One cell of this glass, which learned potentials quenched from the melt and DFT then relaxed. One cell's values scatter about the glass's. Springs hindered gas molecules from forming while it was hot, and where there is Si they also hinder any O from bonding to C or H. The density is an input. So fast a quench leaves far more dangling bonds than a real film has, and the composition may really crystallise or unmix. VASP then calculated the cells in r²SCAN+rVV10 at one k-point, without spin. A cell counts as relaxed if no force is over 0.15 eV/Å. A learned potential proposes how the ions follow a strain or a field, and directions in which it slides are pinned. That can leave one cell's modulus a fifth too high. The moduli are Voigt's averages, an upper bound. Neighbours are counted within 0.4 Å of the sum of their covalent radii but not across four-membered rings, and their means are over the atoms other than hydrogen. The mean bond length averages each kind of bond's median, and leaves out bonds to hydrogen. The formation energy is from the elements' crystals and molecules, whose runs had their own cutoff and k-meshes, with no correction. The electrons' responses are plain r²SCAN's. The spectrum is of independent electrons on a finer mesh, with the empty bands raised by HSE06's shift. The index is at 633 nm, from ε∞ in a finite field, with that spectrum's dispersion. A defect's absorption can pull a cell's index below √ε∞.", "check_against_measurements": {"summary": "Against measurements on deposited films, at their measured densities, this method's mean error, and its root-mean-square error in a change, were: Young's modulus 15% high and 31% (9 cases, and 4 with no value); index 31% high and 76% (10 cases, and 7 with no value); dielectric constant κ 4% low and 23% (13 cases, and 1 with no value). Over amorphous materials of all sorts, they were 1% high and 2% for 50 bond lengths, and 1% high and 13% for 53 coordination numbers. The index did no better than predicting no change. No formation energy or thermal conductivity was compared.", "properties": {"Young's modulus": {"bar": "missed, with an error in a change of 31%, against a bar of 22% and 143% for predicting no change", "least_change_taken_as_resolved": "37%"}, "dielectric constant κ": {"bar": "missed, with an error in a change of 23%, against a bar of 15% and 40% for predicting no change", "least_change_taken_as_resolved": "27%"}, "mean bond length": {"bar": "missed, with an error in a change of 2.7% among films, against a bar of 2% and 22% for predicting no change", "least_change_taken_as_resolved": "4%"}, "mean coordination number": {"bar": "missed, with an error in a change of 13% (15% among films), against a bar of 10% and 69% for predicting no change", "least_change_taken_as_resolved": "17%"}}, "failed": {"refractive index": "an error in a change of 76%, against a bar of 3.5% and 18% for predicting no change"}}, "atoms_in_the_cell": {"C": 20, "N": 6, "Si": 74}, "density_g_per_cm3": 2.515, "youngs_modulus_gpa": 160.946, "mean_coordination": 3.88, "mean_bond_length_angstrom": 2.136, "formation_energy_ev_per_atom": 0.155, "pressure_gpa": -3.867, "bulk_modulus_gpa": 92.05, "shear_modulus_gpa": 66.584, "failures": [], "structure_from_the_learned_potential": {"cubic_cell_side_angstrom": 11.663, "positions_angstrom": {"C": [[6.203, 7.248, 6.73], [3.003, 10.562, 11.149], [9.366, 4.135, 5.258], [0.326, 5.643, 7.541], [4.262, 8.61, 9.089], [9.294, 7.249, 7.769], [6.808, 9.711, 4.833], [5.884, 11.103, 10.005], [7.235, 6.958, 1.282], [5.654, 8.796, 0.152], [7.147, 9.325, 8.028], [6.889, 4.34, 3.163], [6.949, 4.193, 6.987], [9.49, 2.213, 7.174], [8.884, 0.004, 9.331], [7.081, 4.212, 11.661], [8.367, 7.021, 4.357], [8.504, 9.023, 10.695], [9.331, 4.577, 9.03], [6.648, 1.575, 7.899]], "N": [[9.385, 9.263, 5.81], [8.552, 11.486, 6.454], [10.754, 7.067, 9.997], [1.131, 9.763, 1.684], [9.222, 5.05, 2.281], [7.177, 6.64, 9.77]], "Si": [[7.494, 7.443, 8.138], [4.377, 3.728, 9.5], [3.353, 1.761, 8.853], [0.208, 9.129, 0.33], [8.83, 4.009, 7.163], [5.681, 5.485, 6.46], [7.42, 2.322, 0.288], [4.207, 1.871, 0.392], [10.125, 0.292, 0.971], [9.088, 0.902, 3.169], [2.741, 4.604, 2.904], [0.644, 9.261, 3.331], [1.714, 5.367, 10.978], [10.32, 3.208, 9.92], [6.443, 3.352, 8.602], [2.54, 8.252, 8.718], [5.963, 0.442, 11.606], [1.871, 8.505, 6.426], [11.216, 2.171, 8.045], [1.866, 10.868, 6.676], [7.183, 2.423, 2.674], [0.251, 6.791, 5.895], [8.505, 5.141, 3.931], [1.655, 2.343, 2.602], [10.184, 10.701, 6.326], [11.617, 6.844, 11.545], [3.381, 0.886, 2.326], [8.882, 2.225, 5.355], [7.575, 10.328, 9.586], [4.249, 9.678, 2.874], [0.678, 3.839, 6.884], [5.184, 4.729, 4.082], [5.331, 1.154, 3.58], [10.404, 10.615, 8.696], [9.554, 9.523, 0.614], [8.412, 8.03, 2.526], [8.363, 0.907, 7.794], [1.839, 6.023, 8.662], [9.64, 7.583, 5.867], [2.484, 0.756, 10.833], [7.188, 7.766, 11.193], [6.104, 10.216, 1.432], [5.276, 10.77, 4.691], [1.529, 9.892, 10.17], [9.178, 1.297, 10.737], [4.538, 2.678, 5.124], [0.633, 5.515, 3.731], [6.58, 2.494, 6.211], [3.731, 5.023, 7.705], [0.635, 1.509, 0.61], [2.751, 8.352, 4.232], [0.369, 11.257, 4.877], [7.845, 9.929, 6.34], [4.268, 10.727, 6.76], [5.331, 8.775, 7.636], [2.684, 10.48, 1.341], [5.104, 4.044, 0.007], [10.852, 5.355, 1.682], [7.629, 4.896, 9.936], [11.193, 3.775, 4.886], [11.449, 1.673, 3.913], [9.809, 8.413, 9.379], [7.757, 10.183, 3.232], [10.406, 6.018, 8.609], [4.631, 9.715, 10.494], [5.276, 0.432, 8.467], [7.6, 5.146, 1.551], [6.655, 7.802, 4.944], [0.799, 0.048, 8.657], [4.743, 7.189, 3.654], [3.577, 5.609, 0.853], [2.897, 3.003, 6.831], [0.082, 3.745, 0.056], [5.294, 7.357, 1.342]]}}, "structure_relaxed_by_dft": {"cubic_cell_side_angstrom": 11.663, "positions_angstrom": {"C": [[6.195, 7.238, 6.717], [3.03, 10.572, 11.161], [9.353, 4.094, 5.231], [0.325, 5.618, 7.542], [4.254, 8.616, 9.09], [9.291, 7.225, 7.744], [6.768, 9.708, 4.841], [5.89, 11.1, 10.002], [7.227, 6.948, 1.269], [5.661, 8.81, 0.14], [7.147, 9.317, 8.021], [6.851, 4.321, 3.159], [6.945, 4.186, 6.98], [9.489, 2.201, 7.162], [8.894, 0.004, 9.351], [7.079, 4.186, 11.652], [8.348, 6.998, 4.361], [8.517, 9.028, 10.681], [9.33, 4.556, 9.052], [6.629, 1.579, 7.914]], "N": [[9.355, 9.266, 5.775], [8.525, 11.49, 6.465], [10.75, 7.076, 9.972], [1.138, 9.749, 1.676], [9.212, 5.027, 2.278], [7.181, 6.642, 9.751]], "Si": [[7.495, 7.431, 8.119], [4.365, 3.767, 9.497], [3.365, 1.783, 8.883], [0.221, 9.156, 0.293], [8.829, 4.012, 7.142], [5.68, 5.469, 6.419], [7.46, 2.301, 0.306], [4.242, 1.892, 0.351], [10.151, 0.323, 1.092], [8.895, 0.804, 3.222], [2.807, 4.697, 2.907], [0.681, 9.261, 3.323], [1.698, 5.36, 10.983], [10.342, 3.194, 9.932], [6.422, 3.365, 8.601], [2.515, 8.257, 8.753], [5.989, 0.463, 11.586], [1.861, 8.493, 6.453], [11.216, 2.165, 8.041], [1.853, 10.847, 6.68], [7.095, 2.392, 2.673], [0.24, 6.797, 5.901], [8.476, 5.122, 3.927], [1.817, 2.455, 2.643], [10.151, 10.7, 6.317], [11.611, 6.875, 11.517], [3.41, 0.898, 2.25], [8.854, 2.168, 5.333], [7.57, 10.327, 9.579], [4.286, 9.678, 2.874], [0.664, 3.821, 6.871], [5.158, 4.69, 4.111], [5.263, 1.146, 3.59], [10.397, 10.609, 8.674], [9.576, 9.521, 0.595], [8.4, 8.033, 2.515], [8.351, 0.908, 7.821], [1.841, 6.024, 8.668], [9.615, 7.581, 5.85], [2.519, 0.77, 10.858], [7.202, 7.769, 11.179], [6.121, 10.249, 1.412], [5.246, 10.776, 4.72], [1.537, 9.94, 10.168], [9.227, 1.281, 10.785], [4.527, 2.665, 5.15], [0.651, 5.556, 3.722], [6.584, 2.473, 6.206], [3.734, 5.03, 7.691], [0.664, 1.512, 0.713], [2.726, 8.374, 4.262], [0.376, 11.211, 4.869], [7.812, 9.93, 6.337], [4.254, 10.709, 6.788], [5.325, 8.762, 7.636], [2.71, 10.458, 1.352], [5.1, 4.052, 0.004], [10.832, 5.363, 1.676], [7.629, 4.887, 9.924], [11.187, 3.793, 4.86], [0.149, 1.717, 4.028], [9.812, 8.414, 9.336], [7.707, 10.175, 3.241], [10.401, 5.997, 8.604], [4.639, 9.723, 10.487], [5.269, 0.42, 8.485], [7.581, 5.128, 1.545], [6.647, 7.797, 4.942], [0.775, 0.015, 8.648], [4.722, 7.317, 3.595], [3.589, 5.647, 0.821], [2.883, 2.986, 6.834], [0.099, 3.735, 0.079], [5.282, 7.368, 1.293]]}}, "run_times": ["melt and quenches on learned NEPs in LAMMPS, and an anneal on PET-MAD-S 1.6, 6 runs (100 atoms): 3,642 to 4,014 s each on 4 vCPUs (AMD EPYC).", "r²SCAN+rVV10 relaxation in VASP, 6 runs (100 atoms): 511 to 1,081 s each on 16 vCPUs (AMD EPYC, Intel Xeon).", "r²SCAN response to a field in VASP, 4 runs (100 atoms): 1,724 to 2,975 s each on 16 vCPUs (AMD EPYC, Intel Xeon).", "r²SCAN+rVV10 force constants in VASP, 4 runs (100 atoms): 530 to 948 s each on 16 vCPUs (AMD EPYC, Intel Xeon).", "r²SCAN+rVV10 elastic constants in VASP, 6 runs (100 atoms): 860 to 1,509 s each on 16 vCPUs (AMD EPYC, Intel Xeon).", "HSE06 levels in VASP, 4 runs (100 atoms): 99 to 117 s each on 16 vCPUs (AMD EPYC, Intel Xeon).", "r²SCAN optical spectrum in VASP, 4 runs (100 atoms): 409 to 685 s each on 16 vCPUs (AMD EPYC, Intel Xeon)."]}